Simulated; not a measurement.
{"formula": "TaCrPt14", "space_group": "P4/mmm", "property": "orbital make-up of the electronic states", "method": {"name": "r²SCAN, with Löwdin's projections of the states", "program": "our DFT code", "known_error": "In our tests on 61 crystals, our DFT code and VASP agreed within 0.05 eV on a centre and 1 point on a share nine times in ten, but another choice of orbitals often changes a share by 10 to 60% of itself, and typically moves a centre by 0.1 eV, or by 0.3 for an early metal's d and 0.7 for a metal's p."}, "notes": ["Our DFT code projects the states on free atoms' orbitals, made orthogonal by Löwdin's method, and our own script averages over energy, so counts and shares are approximate.", "A shell's centre is the mean energy of the middle 80% of its filled states, over all its element's atoms, and its marks are the means around their 10% and 90% points. Its count includes its share of the bonds, so a formally empty shell has one too.", "Energies are from the Fermi level, and states are counted down to −12 eV, or −17 for Ta 5d and Cr 3d. A shell may have gaps between its marks, so its centre is a mean and needn't be a level. Weight in a distant band can pull a mark far out, and the centre too.", "Densities of states are of both spins, and are converged to about 5%, except beside narrow peaks and in dips. Those at the Fermi level are averaged over about 0.1 eV, so beside a steep edge they take in its tail.", "The rest of the states lies in shells that aren't named, such as most elements' outer s, or in no orbital, as between the atoms. Most metals' empty p shells aren't projected on, so their neighbours' counts and shares take in part of that weight.", "These states are calculated without spin–orbit coupling, which would split Pt 5d and Ta 5d.", "The remaining notes are on the crystal's structure and ground state.", "r²SCAN puts the magnetic metals Cr, Fe and Co too low in energy beside many of their compounds, so one that has been made can seem unstable, most of all where that element is among its competing phases.", "r²SCAN can give a metal moments that are too large, or that the real one lacks, and can choose the wrong order."], "caution": "The crystal's structure or ground state is in some doubt; see the notes after the results.", "structure": {"cell": {"a": 5.559, "c": 7.899}, "sites": [["Ta", "1a", 0, 0, 0], ["Cr", "1c", 0.5, 0.5, 0], ["Pt", "1b", 0, 0, 0.5], ["Pt", "1d", 0.5, 0.5, 0.5], ["Pt", "2e", 0, 0.5, 0.5], ["Pt", "2f", 0, 0.5, 0], ["Pt", "8r", 0.2506, 0.2506, 0.2419]], "relaxed_in": "r²SCAN", "starting_structure": "a calculated one from the Alexandria database"}, "values": {"filled_shells": {"Ta 5d": {"electrons_per_atom": 3.7, "centre_eV": -4.02, "lower_mark_eV": -6.7, "upper_mark_eV": -1.0}, "Cr 3d": {"electrons_per_atom": 4.9, "centre_eV": -2.13, "lower_mark_eV": -5.4, "upper_mark_eV": -0.4}, "Pt 5d": {"electrons_per_atom": 8.9, "centre_eV": -3.5, "lower_mark_eV": -6.2, "upper_mark_eV": -0.8}}, "states_at_the_fermi_level_per_eV_per_atom": 0.97, "mean_states_per_eV_per_atom_in_ranges_from_the_fermi_level": {"−1.5 to 0 eV": 1.13, "−0.3 to 0 eV": 1.17, "0 to 0.3 eV": 0.8, "0 to 1.5 eV": 0.48}, "shares_at_the_fermi_level_percent": {"Pt 5d": 86, "Cr 3d": 5, "Ta 5d": 2, "the rest": 7}, "states_at_the_fermi_level_per_eV_per_atom_of_its_element": {"Ta 5d": 0.28, "Cr 3d": 0.82, "Pt 5d": 0.95}}, "ground_state": {"method": "r²SCAN", "program": "our DFT code", "energy_above_hull_meV_per_atom": 31, "magnetic_order": "antiferromagnetic", "kind_of_order_is_decided_in_this_method": false}, "notes_on_the_results": {"notes": ["Within 1.5 eV of the Fermi level the density of states, per eV and atom and averaged over about 0.1 eV, is highest (1.30) at −0.40 eV. Within 1.5 eV of the Fermi level it is lowest (0.25) at +1.20 eV.", "The remaining notes are on the crystal's structure and ground state.", "The magnetic order is undecided, since the lowest states are too close to rank with confidence."]}, "run_times": {"this_property": ["Our DFT code, r²SCAN single point with density of states (32 atoms, 5×5×5 k-mesh, 10×10×10 k-mesh for the density of states, spin-polarised): 5.0 min on 16 vCPUs (Intel Xeon)."]}}